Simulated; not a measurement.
{"formula": "Ti5Fe4Ag", "space_group": "P4/mmm", "property": "plasma frequency and Fermi velocity", "method": {"name": "r²SCAN", "program": "The DFT code and BoltzTraP2 26.3.1", "known_error": "In our tests on 28 metals, its plasma frequencies missed the measured ones by 13% in the median and were mostly too high, most of all in the magnets Fe and FeSn, at 1.7 and 2.6 times the measured."}, "notes": ["BoltzTraP2 interpolated the bands from 1328 irreducible k-points. The sums over the Fermi surface are at 300 K, without spin–orbit coupling. The plasma frequency is Drude's, unscreened. All electrons are taken to have one mean free path λ, which isn't calculated. Correlations that make electrons heavier are left out.", "These are the figures of the magnetic order that is given, and can change much with that order.", "The remaining notes are on the crystal's structure and ground state.", "r²SCAN puts the magnetic metals Cr, Fe and Co too low in energy beside many of their compounds, so one that has been made can seem unstable, most of all where that element is among its competing phases.", "r²SCAN can give a metal moments that are too large, or that the real one lacks, and can choose the wrong order."], "values": {"plasma_frequency_eV": 3.02, "rms_fermi_velocity_1e5_m_per_s": 3.06, "resistivity_times_mean_free_path_1e-16_ohm_m2": 18.6, "lowest_plasma_frequency_eV": 0.66, "highest_plasma_frequency_eV": 3.67, "resistivity_times_mean_free_path_along_best_axis_1e-16_ohm_m2": 12.7, "resistivity_times_mean_free_path_along_worst_axis_1e-16_ohm_m2": 229}, "structure": {"cell": {"a": 2.975, "c": 15.791}, "sites": [["Ti", "1a", 0, 0, 0], ["Ti", "2g", 0, 0, 0.1865], ["Ti", "2g", 0, 0, 0.3733], ["Fe", "2h", 0.5, 0.5, 0.094], ["Fe", "2h", 0.5, 0.5, 0.2845], ["Ag", "1d", 0.5, 0.5, 0.5]], "relaxed_in": "r²SCAN", "starting_structure": "a calculated one from the Alexandria database"}, "ground_state": {"method": "r²SCAN", "program": "dft", "energy_above_hull_meV_per_atom": 36, "magnetic_order": "antiferromagnetic"}, "notes_on_the_results": {"notes": ["The plasma frequency is 3.67 eV in the ab plane and 0.66 along c, with a root mean square of 3.02. On their own k-mesh, these sums have 0.52 states per eV and atom at the Fermi level.", "The resistivity times λ is 12.7 × 10⁻¹⁶ Ω m² in the ab plane and 229 along c, with a harmonic mean of 18.6."]}, "run_times": {"this_property": ["r²SCAN single point with band energies, 13 runs (20 atoms, 338 k-points, spin-polarised): from 47 s (bands at 42 k-points) to 2.5 min (bands at 320 k-points) on 16 vCPUs (AMD EPYC), summing to 24 min.", "BoltzTraP2, band interpolation and Boltzmann transport, 5 runs (20 atoms, 28 bands): from 4 s (42 irreducible k-points) to 26 s (1,328 irreducible k-points) on 4 vCPUs (AMD EPYC), summing to 52 s.", "Together these used 6.4 vCPU-hours."]}}